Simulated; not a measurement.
{"formula": "Ti8C5", "space_group": "R-3m", "property": "Bader charges", "method": {"name": "r²SCAN, with Bader's analysis of the density", "program": "our DFT code", "known_error": "In our tests on over 100 crystals, our DFT code's and VASP's mean charges of an element differed by 0.01 e in the median, and by about 0.3 e at most, in perchlorates, where our DFT code's match a calculation with all the electrons."}, "notes": ["Sites are numbered by element in the order of the structure's list, and are given only where an element's atoms differ by 0.05 e or more.", "A Bader charge is not an oxidation state: in a salt it's usually smaller, and in an alloy it also counts how the atoms share the space.", "Our own script averages the atoms' charges, and gives any maximum of the density on a bond between two like atoms of a non-metal or metalloid to those atoms.", "Electrons between the atoms, as in an electride, count as an atom's unless the density has a maximum there."], "caution": "The crystal's structure or ground state is in some doubt; see the notes after the results.", "values": {"mean_charges_e": {"Ti": 1.31, "C": -2.1}, "charges_of_unlike_sites_e": {"Ti1": 0.99, "Ti2": 1.42, "C1": -2.14, "C2": -2.17, "C3": -2.06}, "mean_basin_volumes_Å3": {"Ti": 11.6, "C": 13.6}}, "structure": {"cell": {"a": 6.121, "c": 14.852}, "sites": [["Ti", "6c", 0, 0, 0.2442], ["Ti", "18h", 0.162, 0.838, 0.0877], ["C", "3a", 0, 0, 0], ["C", "3b", 0, 0, 0.5], ["C", "9d", 0.5, 0, 0.5]], "relaxed_in": "r²SCAN", "starting_structure": "a calculated one from the Materials Project"}, "ground_state": {"method": "r²SCAN", "program": "our DFT code", "energy_above_hull_meV_per_atom": 21, "magnetic_order": "none"}, "notes_on_the_results": {"notes": ["The remaining notes are on the crystal's structure and ground state.", "Learned potentials relaxed some other structures of this formula and put them higher, and DFT didn't calculate them, so one may still be lower."]}, "run_times": {"this_property": ["Our DFT code, r²SCAN single point with Bader charges (13 atoms, 8×8×8 k-mesh): 18 s on 4 vCPUs (AMD EPYC)."]}}